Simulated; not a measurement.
{"formula": "NaScCu2P2", "space_group": "P-3m1", "property": "relaxed structure and formation energy", "method": {"name": "r²SCAN", "program": "dft", "known_error": "On compounds other than oxides and halides in our tests, it missed measured formation enthalpies by 0.06 eV per atom and volumes by 1.6% on average. Its competing phases and elements may have used any of our builds. Put on one zero, their energies agreed within 0.13 meV per atom in nine of ten, but about one magnetic run in fifty ended in another state."}, "notes": ["A learned potential took the relaxation's first steps, and DFT finished it. No distortion of lower symmetry was looked for, except any that an order of spins or orbitals brings, so the crystal may be unstable against one.", "The hull is built from a list of measured and predicted phases of these elements, in the same method. Most of those were relaxed by a learned potential and then loosely by DFT, which in a few left the potential's cell as it was.", "In our tests the cohesive energies of 22 transition metals missed by 0.4 eV per atom on average, and a compound carries its elements' errors in proportion.", "The states at the Fermi level are averaged over about 0.1 eV.", "Our list of phases has no other structure of this formula, so none was compared."], "structure": {"cell": {"a": 3.897, "c": 7.684}, "sites": [["Na", "1a", 0, 0, 0], ["Sc", "1b", 0, 0, 0.5], ["Cu", "2d", "1/3", "2/3", 0.2728], ["P", "2d", "1/3", "2/3", 0.7167]], "relaxed_in": "r²SCAN", "before_relaxation": {"source": "a calculated one, made by putting other elements into a structure from the Materials Project or the Crystallography Open Database and relaxing it with the learned potential PET-OMat", "space_group": "P-3m1", "cell": {"a": 3.924, "c": 7.685}, "sites": [["Na", "1a", 0, 0, 0], ["Sc", "1b", 0, 0, 0.5], ["Cu", "2d", "1/3", "2/3", 0.2716], ["P", "2d", "1/3", "2/3", 0.7151]]}}, "values": {"formation_energy_eV_per_atom": -0.788, "energy_above_hull_meV_per_atom": 0, "cohesive_energy_eV_per_atom": 4.06, "band_gap_eV": 0.0, "states_at_fermi_level_per_eV_per_atom": 0.13, "unenhanced_sommerfeld_coefficient_mJ_per_K2_per_mol_of_atoms": 0.31, "density_g_per_cm3": 4.22, "volume_Å3_per_atom": 16.85, "magnetic_order": "none", "dimensions_of_bonding": 3, "is_polar": false, "nearest_neighbours_Å": {"Cu–P": 2.25, "Sc–P": 2.8, "Na–Cu": 3.08}, "neighbours": {"Na": "6 Cu at 3.08 Å and 6 P at 3.13 Å [NaP₆ octahedron, angles 77 to 103°]", "Sc": "6 P at 2.80 Å and 6 Cu at 2.85 Å [ScP₆ octahedron]", "Cu": "3 P at 2.25 Å, 3 Sc at 2.85 Å and 3 Na at 3.08 Å [CuP₃ trigonal plane]", "P": "3 Cu at 2.25 Å, 3 Sc at 2.80 Å and 3 Na at 3.13 Å"}, "shortest_distances_of_other_pairs_Å": {"Na–Sc": 3.84, "Na–Na": 3.9, "Sc–Sc": 3.9, "Cu–Cu": 3.9}, "lowest_mixture_of_other_formulas": [{"formula": "ScP", "space_group": "Fm-3m", "share_of_atoms": 0.333, "formation_energy_eV_per_atom": -1.693, "structure_is_from": "the Materials Project"}, {"formula": "Na3Cu3P2", "space_group": "R-3m", "share_of_atoms": 0.333, "formation_energy_eV_per_atom": -0.407, "structure_is_by_analogy": true}, {"formula": "NaCu2P2", "space_group": "I4/mmm", "share_of_atoms": 0.208, "formation_energy_eV_per_atom": -0.371, "structure_is_by_analogy": true}, {"formula": "Cu", "share_of_atoms": 0.125}], "energy_above_that_mixture_meV_per_atom": -10}, "notes_on_the_results": {"notes": ["Through its 6 P, Na shares faces with 2 Sc, edges with 6 Na and 6 Cu, and corners with 12 Sc and 6 Cu. Through its 6 P, Sc shares faces with 2 Na, edges with 6 Sc and 6 Cu, and corners with 12 Na and 6 Cu. Through its 3 P, Cu shares edges with 3 Na and 3 Sc, and corners with 3 Na, 3 Sc and 6 Cu (Cu–P–Cu 120°).", "The formation energy is relative to bcc Na, hcp Sc (ferromagnetic in r²SCAN, unlike the real metal; the moments lower that metal by about 40 meV per Sc atom), fcc Cu and black P (measured enthalpies usually start from red P or else from white P, which lies higher).", "The relaxed crystal is itself among the listed phases, one from OQMD.", "No lower state came from starting with parallel spins.", "Its electrons could fill whole bands, but these overlap the next by at least 0.97 eV."]}, "run_times": {"relaxation_and_ground_state": ["r²SCAN single point, 5 runs (6 atoms): from 5 s (405 k-points, light settings) to 12 s (108 k-points, spin-polarised) on 4 vCPUs (Intel Xeon), summing to 37 s.", "r²SCAN relaxation (6 atoms, 450 k-points, 6 steps): 15 s on 4 vCPUs (Intel Xeon).", "r²SCAN single point with band energies (6 atoms, 500 k-points, bands at 292 k-points): 23 s on 4 vCPUs (Intel Xeon).", "Together these used 5.0 vCPU-minutes."]}}